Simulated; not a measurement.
{"material": "amorphous Si₂₉In₁₇Te₅₄", "family": "selector and phase-change alloys", "design": {"base": "Te", "second": "Si", "second_percent": 29, "third": "In", "third_percent": 17, "fourth": null, "fourth_percent": 0}, "nominal_atomic_percent": {"In": 17.0, "Si": 29.0, "Te": 54.0}, "method": "One cell of this glass, which learned potentials quenched from the melt and DFT then relaxed. One cell's values scatter about the glass's. The melts were cooled under a load, which was chosen to bring six trial glasses near their measured densities. So fast a quench leaves more disorder than a real glass has, and the composition may really crystallise or unmix. The cells were relaxed in r²SCAN+rVV10 at one k-point, without spin, first by VASP and then more tightly by our DFT code, which moved this cell's atoms by up to 0.66 Å. The density, the neighbours, the spectrum and HSE06's levels are our DFT code's, of the cells as it left them. The moduli, the formation energy and any dielectric constant are VASP's, of the cells as VASP had left them. A cell counts as relaxed if no force is over 0.15 eV/Å. A learned potential proposes how the ions follow a strain or a field, and directions in which it slides are pinned. That can leave one cell's modulus a fifth too high. The moduli are Voigt's averages, an upper bound. Neighbours are counted within 0.4 Å of the sum of their covalent radii but not across four-membered rings, and their means are over the atoms. The mean bond length averages each kind of bond's median. The formation energy is from the elements' crystals and molecules, whose runs had their own cutoff and k-meshes, with no correction. The electrons' responses are plain r²SCAN's. The spectrum is our DFT code's, of independent electrons on a 2×2×2 mesh, with the empty bands raised by HSE06's shift. Tauc's line is fitted where α is 100,000 to 400,000 per cm. The index is at 1550 nm, from that spectrum alone. The index leaves out the defects' absorption, below the Tauc gap or under 0.25 eV in r²SCAN. From that cut up to the foot of the range of Tauc's fit, or to 0.2 eV above the cut if that is higher, ε₂ is capped by a curve of Tauc's form, (1 − cut/E)², which is scaled to meet the spectrum there, so that ε₂ falls to zero with no step. That shape is a choice. The cut, and the share of ε₂ that the cap keeps, are the whole glass's. A nearly gapless cell's index can be a fifth from the others'. In plain r²SCAN this cell's gap is 0.52 eV at Γ, but 0.39 eV on the spectrum's mesh, so a gap at Γ overstates its band gap.", "check_against_measurements": {"summary": "Against measurements on chalcogenide films and glasses, this method's mean error, and its root-mean-square error in a change, were: density 3% low and 4% (32 cases, and 1 with no value); Young's modulus 14% low and 20% (32 cases); index 7% high and 11% (18 cases); dielectric constant κ 4% high and 24% (8 cases, and 2 with no value); Tauc gap 22% low and 29% (27 cases). Over amorphous materials of all sorts, they were 1% high and 2% for 50 bond lengths, and 1% high and 13% for 53 coordination numbers. Between like materials the Tauc gap did no better than predicting no change. There were too few cases to judge dielectric constant κ. No formation energy or thermal conductivity was compared. The check didn't have the cap on the spectrum, or our DFT code's relaxation, spectra and levels, so the errors with those are untested.", "properties": {"density": {"bar": "met", "least_change_taken_as_resolved": "10%"}, "Young's modulus": {"bar": "missed, with an error in a change of 20%, against a bar of 13% and 44% for predicting no change", "least_change_taken_as_resolved": "22%"}, "refractive index": {"bar": "missed, with an error in a change of 11%, against a bar of 3.5% and 22% for predicting no change", "least_change_taken_as_resolved": "13%"}, "mean bond length": {"bar": "missed, with an error in a change of 2.7% among films, against a bar of 2% and 22% for predicting no change", "least_change_taken_as_resolved": "4%"}, "mean coordination number": {"bar": "missed, with an error in a change of 13% (15% among films), against a bar of 10% and 69% for predicting no change", "least_change_taken_as_resolved": "17%"}}, "failed": {"Tauc gap, between like materials": "an error in a change of 29%, against a bar of 9% and 24% for predicting no change"}}, "atoms_in_the_cell": {"In": 16, "Si": 28, "Te": 52}, "density_g_per_cm3": 4.799, "youngs_modulus_gpa": null, "mean_coordination": 3.042, "mean_bond_length_angstrom": 2.639, "formation_energy_ev_per_atom": -0.088, "refractive_index": 3.265, "tauc_gap_ev": 1.014, "bulk_modulus_gpa": null, "shear_modulus_gpa": null, "hse06_gap_between_levels_at_gamma_ev": 0.708, "failures": ["It gave no response to a field. As VASP had left it, its gap in r²SCAN is under 0.25 eV, which is too narrow for a finite field."], "structure_from_the_learned_potential": {"cubic_cell_side_angstrom": 14.691, "positions_angstrom": {"In": [[7.024, 1.546, 0.26], [12.557, 9.784, 10.288], [12.269, 2.919, 4.411], [8.75, 12.809, 11.314], [0.434, 9.811, 13.057], [7.829, 5.663, 7.845], [14.03, 10.642, 6.06], [11.847, 0.148, 4.85], [10.924, 4.124, 14.478], [10.845, 3.212, 9.991], [11.069, 8.31, 13.281], [10.103, 12.084, 7.958], [8.774, 8.122, 4.592], [9.532, 1.289, 8.364], [13.366, 6.643, 5.1], [2.243, 10.262, 9.652]], "Si": [[2.581, 8.516, 13.814], [3.373, 4.838, 4.983], [1.334, 3.593, 5.098], [3.524, 13.765, 14.262], [5.385, 9.69, 1.682], [14.31, 2.007, 14.26], [1.94, 1.915, 13.756], [10.99, 0.538, 13.775], [0.996, 14.481, 6.087], [4.455, 3.938, 6.956], [2.775, 13.04, 6.835], [4.209, 5.318, 13.529], [2.456, 12.014, 0.713], [5.063, 13.38, 6.14], [7.377, 12.166, 0.205], [0.598, 3.137, 7.269], [13.85, 4.747, 8.111], [3.992, 7.334, 12.309], [5.265, 11.573, 3.094], [3.905, 5.987, 1.178], [5.593, 12.909, 13.505], [3.805, 10.229, 0.02], [7.771, 5.938, 12.219], [5.837, 13.57, 8.343], [11.414, 0.923, 1.37], [4.99, 7.512, 2.661], [11.694, 9.145, 2.944], [6.182, 2.38, 6.615]], "Te": [[2.238, 14.605, 12.255], [13.455, 4.12, 10.481], [14.098, 0.927, 7.704], [6.032, 11.142, 5.474], [9.224, 6.4, 14.312], [11.691, 4.648, 6.761], [9.426, 5.738, 10.285], [9.867, 9.818, 11.213], [11.802, 9.775, 7.539], [11.544, 10.085, 0.661], [5.255, 5.461, 8.735], [2.834, 12.235, 3.225], [8.431, 8.266, 7.287], [3.425, 7.385, 4.741], [9.75, 12.884, 13.972], [14.114, 13.074, 4.642], [6.428, 8.03, 11.796], [2.127, 10.533, 6.723], [13.625, 4.439, 14.16], [6.26, 3.989, 12.781], [2.594, 7.495, 10.173], [6.517, 1.284, 8.932], [6.582, 14.663, 12.066], [10.099, 10.586, 4.241], [1.609, 6.986, 0.906], [0.01, 11.607, 10.794], [7.725, 9.721, 0.727], [6.899, 13.389, 2.334], [14.161, 9.086, 3.678], [4.542, 10.943, 12.332], [9.624, 2.345, 12.642], [5.751, 0.724, 4.78], [10.679, 13.602, 2.562], [4.208, 3.961, 2.722], [3.631, 1.239, 0.869], [11.027, 6.729, 3.293], [7.321, 11.62, 9.05], [8.386, 3.476, 6.113], [13.898, 0.986, 1.818], [2.291, 4.07, 12.488], [2.794, 2.589, 8.356], [13.49, 7.675, 11.981], [3.49, 13.163, 9.307], [10.15, 2.968, 2.269], [1.98, 1.286, 4.298], [0.011, 11.641, 0.455], [0.152, 7.001, 7.512], [13.209, 0.397, 12.588], [9.406, 14.167, 6.171], [11.04, 13.785, 10.02], [7.197, 6.43, 3.069], [14.411, 4.559, 3.4]]}}, "structure_relaxed_by_dft": {"cubic_cell_side_angstrom": 14.742, "positions_angstrom": {"In": [[7.335, 1.523, 0.104], [12.732, 9.78, 10.203], [11.86, 3.519, 4.445], [8.814, 12.649, 11.386], [0.517, 9.756, 12.925], [7.84, 5.731, 7.825], [14.072, 10.848, 6.151], [11.713, 0.549, 4.881], [10.828, 4.062, 14.382], [11.096, 3.345, 9.321], [11.091, 8.322, 13.256], [10.072, 12.059, 7.929], [8.89, 8.036, 4.547], [9.674, 1.049, 8.524], [13.6, 6.876, 5.205], [2.867, 9.797, 9.643]], "Si": [[2.603, 8.441, 13.824], [3.459, 4.868, 5.036], [1.379, 3.713, 5.194], [3.57, 13.754, 14.267], [5.369, 9.687, 1.687], [14.267, 1.963, 14.427], [1.896, 1.84, 14.007], [10.958, 0.528, 13.827], [0.924, 14.65, 6.182], [4.538, 4.046, 7.035], [2.72, 13.194, 6.941], [4.234, 5.221, 13.752], [2.513, 11.967, 0.608], [4.993, 13.532, 6.179], [7.394, 12.215, 0.211], [0.698, 3.328, 7.392], [14.088, 5.014, 8.3], [3.932, 7.113, 12.395], [5.188, 11.587, 3.082], [3.883, 5.963, 1.276], [5.655, 12.93, 13.52], [3.849, 10.161, 14.709], [7.737, 5.823, 12.199], [5.857, 13.704, 8.357], [11.281, 0.933, 1.395], [5.034, 7.508, 2.659], [11.759, 9.117, 2.938], [6.286, 2.491, 6.662]], "Te": [[2.208, 14.696, 12.356], [13.53, 4.053, 10.553], [14.22, 1.148, 7.863], [5.94, 11.283, 5.479], [9.222, 6.405, 14.231], [11.854, 5.187, 7.106], [9.405, 5.601, 10.271], [9.969, 9.871, 11.158], [11.814, 9.786, 7.485], [11.609, 10.048, 0.612], [5.236, 5.761, 8.685], [2.754, 12.195, 3.12], [8.435, 8.33, 7.204], [3.552, 7.41, 4.783], [9.803, 12.864, 14.084], [13.965, 13.321, 4.816], [6.339, 7.879, 11.807], [2.097, 10.749, 6.613], [13.563, 4.397, 14.266], [6.252, 3.887, 12.932], [2.279, 6.809, 10.569], [6.678, 1.337, 8.952], [6.698, 14.597, 12.024], [10.108, 10.555, 4.19], [1.609, 7.017, 0.945], [0.247, 11.367, 10.595], [7.719, 9.762, 0.749], [6.759, 13.461, 2.291], [14.21, 9.297, 3.735], [4.691, 10.91, 12.389], [9.664, 2.24, 12.511], [5.77, 0.811, 4.843], [10.668, 13.652, 2.648], [4.198, 3.933, 2.77], [3.609, 1.063, 0.984], [11.146, 6.647, 3.282], [7.306, 11.679, 9.0], [8.438, 3.621, 6.024], [13.737, 1.14, 1.975], [2.233, 4.021, 12.803], [2.892, 2.715, 8.459], [13.481, 7.627, 11.959], [3.571, 13.396, 9.357], [9.805, 2.926, 2.019], [1.903, 1.38, 4.368], [0.078, 11.604, 0.297], [0.405, 7.221, 7.634], [13.234, 0.263, 12.792], [9.357, 14.18, 6.228], [11.074, 13.696, 10.046], [7.278, 6.472, 2.928], [14.532, 4.728, 3.551]]}}, "structure_as_vasp_had_left_it": {"cubic_cell_side_angstrom": 14.752, "positions_angstrom": {"In": [[7.323, 1.657, 0.157], [12.739, 9.769, 10.234], [12.247, 2.983, 4.536], [8.734, 12.76, 11.381], [0.503, 9.81, 12.952], [7.839, 5.776, 7.829], [14.214, 10.643, 6.176], [11.717, 0.173, 4.957], [10.903, 4.13, 14.507], [11.001, 3.388, 9.248], [11.059, 8.367, 13.252], [10.027, 11.876, 8.046], [8.92, 8.075, 4.491], [9.669, 1.009, 8.591], [13.522, 6.823, 5.093], [2.862, 9.901, 9.713]], "Si": [[2.616, 8.489, 13.823], [3.413, 4.876, 5.005], [1.372, 3.645, 5.153], [3.571, 13.77, 14.334], [5.386, 9.723, 1.7], [14.309, 1.965, 14.439], [1.919, 1.861, 14.003], [10.961, 0.577, 13.868], [0.932, 14.586, 6.151], [4.498, 4.101, 7.03], [2.726, 13.166, 6.928], [4.215, 5.268, 13.725], [2.523, 11.981, 0.652], [5.006, 13.549, 6.229], [7.403, 12.265, 0.228], [0.676, 3.281, 7.346], [14.005, 4.95, 8.157], [3.913, 7.163, 12.371], [5.215, 11.61, 3.117], [3.879, 6.006, 1.245], [5.652, 12.983, 13.57], [3.868, 10.196, 14.727], [7.748, 5.88, 12.249], [5.753, 13.766, 8.447], [11.367, 0.906, 1.428], [5.016, 7.542, 2.652], [11.813, 9.195, 2.862], [6.249, 2.526, 6.701]], "Te": [[2.175, 14.661, 12.424], [13.471, 4.113, 10.452], [14.221, 1.086, 7.814], [6.015, 11.324, 5.507], [9.23, 6.438, 14.324], [11.792, 4.966, 6.811], [9.414, 5.634, 10.295], [9.962, 9.929, 11.132], [11.931, 9.683, 7.495], [11.632, 10.151, 0.558], [5.203, 5.862, 8.63], [2.766, 12.168, 3.166], [8.515, 8.361, 7.176], [3.458, 7.423, 4.735], [9.797, 12.919, 14.065], [14.035, 13.165, 4.819], [6.334, 7.926, 11.845], [2.233, 10.687, 6.635], [13.643, 4.401, 14.254], [6.228, 3.939, 12.897], [2.258, 6.885, 10.525], [6.672, 1.374, 8.987], [6.643, 14.748, 12.147], [10.202, 10.584, 4.224], [1.6, 7.053, 0.912], [0.214, 11.416, 10.612], [7.743, 9.81, 0.769], [6.732, 13.521, 2.296], [14.278, 9.266, 3.65], [4.704, 10.975, 12.404], [9.677, 2.341, 12.627], [5.774, 0.821, 4.892], [10.662, 13.613, 2.611], [4.191, 3.97, 2.738], [3.636, 1.105, 0.984], [11.136, 6.765, 3.06], [7.17, 11.738, 9.089], [8.393, 3.631, 6.034], [13.842, 0.98, 1.94], [2.246, 4.021, 12.751], [2.854, 2.816, 8.499], [13.496, 7.644, 12.022], [3.414, 13.526, 9.351], [10.111, 2.989, 2.27], [1.937, 1.309, 4.357], [0.083, 11.655, 0.33], [0.323, 7.166, 7.569], [13.22, 0.307, 12.79], [9.328, 14.111, 6.316], [11.074, 13.689, 10.071], [7.23, 6.462, 2.971], [14.491, 4.573, 3.473]]}}, "notes_on_the_results": {"why_null": "Values of youngs_modulus_gpa, bulk_modulus_gpa and shear_modulus_gpa that aren't known to be sound are left out."}, "run_times": ["melt and quench on a learned NEP in LAMMPS, and an anneal on PET-MAD-S 1.6, 6 runs (96 to 104 atoms): 919 to 1,033 s each on 4 vCPUs (AMD EPYC).", "r²SCAN+rVV10 relaxation in our DFT code, 6 runs (96 to 104 atoms): 88 to 243 s each on 8 vCPUs (AMD EPYC, Intel Xeon).", "r²SCAN optical spectrum and HSE06 levels in our DFT code, 6 runs (96 to 104 atoms): 85 to 370 s each on 16 vCPUs (AMD EPYC, Intel Xeon)."]}